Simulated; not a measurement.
{"formula": "Ba3Cu2Ga4", "space_group": "P-6m2", "property": "Bader charges", "method": {"name": "r²SCAN, with Bader's analysis of the density", "program": "our DFT code", "known_error": "In our tests on over 100 crystals, our DFT code's and VASP's mean charges of an element differed by 0.01 e in the median, and by about 0.3 e at most, in perchlorates, where our DFT code's match a calculation with all the electrons."}, "notes": ["Sites are numbered by element in the order of the structure's list, and are given only where an element's atoms differ by 0.05 e or more.", "A Bader charge is not an oxidation state: in a salt it's usually smaller, and in an alloy it also counts how the atoms share the space.", "Our own script averages the atoms' charges, and gives any maximum of the density on a bond between two like atoms of a non-metal or metalloid to those atoms.", "Electrons between the atoms, as in an electride, count as an atom's unless the density has a maximum there."], "caution": "The crystal's structure or ground state is in some doubt; see the notes after the results.", "values": {"mean_charges_e": {"Ba": 1.2, "Cu": -0.59, "Ga": -0.6}, "charges_of_unlike_sites_e": {"Cu1": -0.57, "Cu2": -0.56, "Cu3": -0.62}, "mean_basin_volumes_Å3": {"Ba": 29.5, "Cu": 23.7, "Ga": 27.7}}, "structure": {"cell": {"a": 4.373, "c": 29.801}, "sites": [["Ba", "2g", 0, 0, 0.0757], ["Ba", "2g", 0, 0, 0.2476], ["Ba", "2g", 0, 0, 0.4129], ["Cu", "1c", "1/3", "2/3", 0], ["Cu", "1e", "2/3", "1/3", 0], ["Cu", "2h", "1/3", "2/3", 0.3302], ["Ga", "1d", "1/3", "2/3", 0.5], ["Ga", "1f", "2/3", "1/3", 0.5], ["Ga", "2h", "1/3", "2/3", 0.1599], ["Ga", "2i", "2/3", "1/3", 0.1601], ["Ga", "2i", "2/3", "1/3", 0.3299]], "relaxed_in": "r²SCAN", "starting_structure": "a calculated one from the Alexandria database"}, "ground_state": {"method": "r²SCAN", "program": "our DFT code", "energy_above_hull_meV_per_atom": 63, "magnetic_order": "ferromagnetic", "kind_of_order_is_decided_in_this_method": false}, "notes_on_the_results": {"notes": ["The remaining notes are on the crystal's structure and ground state.", "DFT often gives a metal weak moments that the real one lacks, so this one's may not be real."]}, "run_times": {"this_property": ["Our DFT code, r²SCAN single point with Bader charges (18 atoms, 242 k-points, spin-polarised): 3.6 min on 16 vCPUs (Intel Xeon)."]}}